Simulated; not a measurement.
{"series": "RuCl4* + AlH3* → AlH3Cl* + RuCl3*, on the clean faces of conductors", "what_changes": "the face", "about": "These values are gathered from the members' own records, and the series may have further members that aren't given here. A pair of members is compared in the methods that have both. The methods disagree on it if two put it in opposite orders, each by more than any stated margin, and it's otherwise too close to tell if one is within that margin. Signs are counted likewise. A percentage is null where the mean size is within the margin. Agreement between methods doesn't show that they're right.", "quantities": [{"quantity": "the reaction's energy, in eV", "methods_and_checks": ["Plane-wave PAW DFT. rev-vdW-DF2 made the structures and vibrations, from starts that learned potentials proposed, and r²SCAN+rVV10, optB88-vdW and RPBE are single points on those structures. optB88-vdW is close kin to rev-vdW-DF2, so their agreement shows little, and RPBE has no dispersion, so it binds large fragments too weakly. A star marks what is adsorbed. Each fragment is alone in its cell on a clean face, where a film that grows is crowded and rough. Energies are electronic, with no zero-point energy unless they say so. Against 9 binding energies of H, O and small molecules on Ru, Rh and Ir, derived from measurements, the mean absolute error was 0.33 eV (29% of the mean size) in rev-vdW-DF2, 0.49 (43%) in r²SCAN+rVV10, 0.33 (29%) in optB88-vdW and 0.29 (25%) in RPBE. In rev-vdW-DF2, all of them were too strong. RPBE's error is mostly that of NH₃ and two alkanes, which it binds too weakly or not at all. In rev-vdW-DF2, 7 differences between them of over 0.2 eV (0.61 on average) were 25% off, and 100% had the right sign. So rev-vdW-DF2 missed our pass mark (0.2 eV and 25%, with differences under 50% off and 85% right in sign). Trends between faces are barely tested. No measured case had a halogen, a precursor or a large ligand, or was on Mo or a compound. In all 26 whole reactions that were checked against tabulated enthalpies (of metal halides, carbonyls and RuO₄), all four methods put the way from the gaseous precursor to the film too far uphill, by a mean 1.6 to 1.9 eV a molecule (47% to 57% of the mean size). Their spread doesn't show this error, and how it's shared among the steps is unknown."], "members": [{"member": "Ru(0001)", "rev-vdW-DF2": -0.38, "r²SCAN+rVV10": -0.34, "optB88-vdW": -0.39, "RPBE": -0.77}, {"member": "RuAl(100)", "note": "RuCl3* is 0.34 eV higher in rev-vdW-DF2 in the lowest pose found with no bond past the usual limit.", "rev-vdW-DF2": -0.63, "r²SCAN+rVV10": -0.51, "optB88-vdW": -0.64, "RPBE": -0.78}, {"member": "RuAl(110)", "rev-vdW-DF2": 0.65, "r²SCAN+rVV10": 0.57, "optB88-vdW": 0.71, "RPBE": 0.52}], "agreement": {"margin": 0.05, "all methods but RPBE": {"on_each_member's_sign": {"agree": 3, "disagree": 0}, "on_each_pair's_order": {"agree": 3, "disagree": 0}}, "all methods": {"on_each_member's_sign": {"agree": 3, "disagree": 0}, "on_each_pair's_order": {"agree": 2, "disagree": 0, "too_close_to_tell": 1}}, "r²SCAN+rVV10 against rev-vdW-DF2": {"on_each_member's_sign": {"agree": 3, "disagree": 0}, "on_each_pair's_order": {"agree": 3, "disagree": 0}, "mean_difference": 0.0267, "mean_absolute_difference_as_percent_of_the_mean_size": 14.5, "mean_absolute_difference_in_changes_between_members_as_percent_of_their_mean_size": 15.6}, "optB88-vdW against rev-vdW-DF2": {"on_each_member's_sign": {"agree": 3, "disagree": 0}, "on_each_pair's_order": {"agree": 3, "disagree": 0}, "mean_difference": 0.0133, "mean_absolute_difference_as_percent_of_the_mean_size": 4.8, "mean_absolute_difference_in_changes_between_members_as_percent_of_their_mean_size": 5.5}, "RPBE against rev-vdW-DF2": {"on_each_member's_sign": {"agree": 3, "disagree": 0}, "on_each_pair's_order": {"agree": 2, "disagree": 0, "too_close_to_tell": 1}, "mean_difference": -0.223, "mean_absolute_difference_as_percent_of_the_mean_size": 40.4, "mean_absolute_difference_in_changes_between_members_as_percent_of_their_mean_size": 20.3}}}, {"quantity": "the barrier, as the rise from the reactants to the highest of them, the top and the products, in eV", "methods_and_checks": ["Plane-wave PAW DFT. rev-vdW-DF2 made the structures and vibrations, from starts that learned potentials proposed, and r²SCAN+rVV10, optB88-vdW and RPBE are single points on those structures. optB88-vdW is close kin to rev-vdW-DF2, so their agreement shows little, and RPBE has no dispersion, so it binds large fragments too weakly. A star marks what is adsorbed. Each fragment is alone in its cell on a clean face, where a film that grows is crowded and rough. Energies are electronic, with no zero-point energy unless they say so. Against 15 barriers of small molecules on Ru, Rh, Ir and NiAl, derived from measurements (three are those of functionals that match molecular beams, one of them RPBE), the mean absolute error was 0.41 eV (46% of the mean size) in rev-vdW-DF2, 0.50 (55%) in r²SCAN+rVV10, 0.35 (39%) in optB88-vdW and 0.16 (18%) in RPBE. On average rev-vdW-DF2 put the 7 from the gas 0.56 eV (77%) too low, the 5 splittings on the surface 0.29 eV (31%) too low and the 3 recombinations 0.28 eV (22%) too high. In rev-vdW-DF2, 29 differences between them of over 0.2 eV (0.87 on average) were 58% off, and 86% had the right sign. So rev-vdW-DF2 missed our pass mark (0.2 eV and 25%, with differences under 50% off and 85% right in sign). RPBE met it. Trends between faces are barely tested. No measured case had a halogen, a precursor or a large ligand, or was on Mo or a silicide. In all 26 whole reactions that were checked against tabulated enthalpies (of metal halides, carbonyls and RuO₄), all four methods put the way from the gaseous precursor to the film too far uphill, by a mean 1.6 to 1.9 eV a molecule (47% to 57% of the mean size). Their spread doesn't show this error, and how it's shared among the steps is unknown."], "members": [{"member": "Ru(0001)", "rev-vdW-DF2": 0.4, "r²SCAN+rVV10": 0.44, "optB88-vdW": 0.39, "RPBE": 0.53}, {"member": "RuAl(100)", "note": "RuCl3* is 0.34 eV higher in rev-vdW-DF2 in the lowest pose found with no bond past the usual limit.", "rev-vdW-DF2": 0.67, "r²SCAN+rVV10": 0.67, "optB88-vdW": 0.62, "RPBE": 0.76}, {"member": "RuAl(110)", "note": "On the lowest proposed path DFT couldn't converge this step's saddle, so the barrier is only an estimate, which may be too high or too low. Further bonds part past its top.", "r²SCAN+rVV10": 1.1, "RPBE": 1.24}]}]}